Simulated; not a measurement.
{"formula": "Ba2Cd2As3", "space_group": "C2/m", "property": "Seebeck coefficient against doping and temperature", "of": {"carriers": "holes"}, "method": {"name": "Boltzmann equation at a constant relaxation time, on HSE06's bands with spin–orbit coupling, as our own script fitted them to its levels and r²SCAN's", "program": "The DFT code and BoltzTraP2 26.3.1", "known_error": "In our tests on 16 doped crystals with gaps under 1 eV in r²SCAN, it missed 66 measured coefficients by 20 μV/K in the median, and nine in ten by under 70."}, "notes": ["BoltzTraP2 interpolated the bands from 200 k-points that symmetry leaves distinct, and misses further points near the edges by about 1 meV.", "Each mass is that of one parabolic band with as many holes and the same conductivity or Seebeck coefficient. Those are of the holes alone, and count the undoped crystal's own among them. The Seebeck mass is null where no such band was found.", "While one sign of carrier conducts, the coefficient depends on how the relaxation time changes with energy, and not on its length. The second set of values has scattering in proportion to the density of states, which in doped crystals missed measurements by more, nearly always falling short, and sometimes had the wrong sign.", "The highest power factor is sought among the dopings of 10¹⁷ to 10²¹ per cm³ that give the coefficient the carriers' own sign, and leave the Fermi level within 0.5 eV of the gap.", "Doping only moves the Fermi level in the static crystal's bands, which is crude at 10²¹ per cm³. Phonon drag and polarons are left out, and whether the crystal can be so doped or so heated isn't calculated."], "caution": "Some of these results are doubtful; see the notes after them.", "structure": {"cell": {"a": 17.216, "b": 4.56, "c": 12.747, "beta": 126.73}, "sites": [["Ba", "4i", 0.1077, 0, 0.4521], ["Ba", "4i", 0.2314, 0, 0.8318], ["Cd", "4i", 0.0893, 0, 0.1512], ["Cd", "4i", 0.4584, 0, 0.1855], ["As", "4i", 0.1156, 0, 0.9607], ["As", "4i", 0.3482, 0, 0.7005], ["As", "4i", 0.4278, 0, 0.383]], "relaxed_in": "r²SCAN+rVV10", "starting_structure": "a measured one from the Crystallography Open Database"}, "values": {"net_doping_per_cm3": [1e+18, 1e+19, 1e+20, 1e+21], "seebeck_coefficient_microvolt_per_K": {"300 K": [482, 284, 96, -3], "600 K": [530, 345, 150, 13], "900 K": [130, 358, 184, 36]}, "seebeck_coefficient_with_scattering_by_density_of_states_microvolt_per_K": {"300 K": [457, 263, 84, -31], "600 K": [502, 325, 130, -41], "900 K": [61, 328, 156, -32]}, "seebeck_coefficient_by_axis_microvolt_per_K": {"best conducting": {"300 K": [482, 284, 95, 1], "600 K": [532, 344, 148, 12], "900 K": [201, 362, 183, 31]}, "second": {"300 K": [483, 286, 99, -29], "600 K": [526, 348, 152, -19], "900 K": [19, 348, 182, 4]}, "third": {"300 K": [471, 275, 96, 75], "600 K": [501, 345, 155, 154], "900 K": [-71, 350, 224, 183]}}, "conductivity_over_relaxation_time_1e18_per_ohm_m_s": {"300 K": [0.067, 0.66, 6.2, 23], "600 K": [0.061, 0.59, 5.5, 23], "900 K": [0.16, 0.54, 4.8, 22]}, "conductivity_over_relaxation_time_by_axis_1e18_per_ohm_m_s": {"best conducting": {"300 K": [0.14, 1.4, 13, 52], "600 K": [0.13, 1.2, 12, 50], "900 K": [0.3, 1.1, 10, 47]}, "second": {"300 K": [0.053, 0.52, 4.9, 15], "600 K": [0.049, 0.48, 4.5, 16], "900 K": [0.15, 0.44, 4.0, 15]}, "third": {"300 K": [0.0057, 0.056, 0.49, 2.6], "600 K": [0.0051, 0.048, 0.45, 4.0], "900 K": [0.021, 0.048, 0.43, 5.1]}}, "undoped_seebeck_coefficient_microvolt_per_K": {"600 K": -61, "900 K": -34}, "undoped_seebeck_coefficient_with_scattering_by_density_of_states_microvolt_per_K": {"600 K": -195, "900 K": -89}, "undoped_seebeck_coefficient_by_axis_microvolt_per_K": {"best conducting": {"600 K": 61, "900 K": 47}, "second": {"600 K": -234, "900 K": -148}, "third": {"600 K": -274, "900 K": -201}}, "undoped_conductivity_over_relaxation_time_1e18_per_ohm_m_s": {"600 K": 0.011, "900 K": 0.15}, "undoped_conductivity_over_relaxation_time_by_axis_1e18_per_ohm_m_s": {"best conducting": {"600 K": 0.02, "900 K": 0.27}, "second": {"600 K": 0.012, "900 K": 0.16}, "third": {"600 K": 0.0018, "900 K": 0.024}}, "undoped_carriers_of_each_sign_per_cm3": {"600 K": 8.5e+16, "900 K": 1.3e+18}, "fermi_level_below_the_valence_band_top_eV": {"300 K": [-0.09, -0.02, 0.07, 0.42], "600 K": [-0.22, -0.1, 0.05, 0.4], "900 K": [-0.32, -0.19, 0.01, 0.37]}, "conductivity_mass_in_electron_masses": {"300 K": [0.42, 0.43, 0.46, 1.2], "600 K": [0.47, 0.48, 0.51, 1.2], "900 K": [0.54, 0.54, 0.58, 1.3]}, "seebeck_mass_in_electron_masses": {"300 K": [0.91, 0.9, 0.74, null], "600 K": [0.74, 0.73, 0.66, 0.22], "900 K": [0.65, 0.64, 0.6, 0.4]}, "highest_power_factor_over_relaxation_time_1e10_W_per_m_K2_s": {"300 K": 7.3, "600 K": 13, "900 K": 16}, "doping_at_that_power_factor_per_cm3": {"300 K": 4e+19, "600 K": 7e+19, "900 K": 1e+20}, "seebeck_coefficient_at_that_power_factor_microvolt_per_K": {"300 K": 168, "600 K": 178, "900 K": 181}, "gap_of_these_bands_eV": 0.65}, "ground_state": {"method": "r²SCAN+rVV10", "program": "dft", "energy_above_hull_meV_per_atom": 0, "magnetic_order": "none"}, "notes_on_the_results": {"notes": ["The bands are r²SCAN's, corrected by a fit to HSE06's own levels at 37 k-points. Near the edges the fit misses a point that is left out of it by about 4 meV, on average.", "The bands have a gap of 0.65 eV, against a gap of 0.34 eV in r²SCAN with spin–orbit coupling. HSE06 was made self-consistent on a thin k-mesh, which can widen a narrow gap by about 0.05 eV.", "Within 0.3 eV of their top, the valence bands have maxima at a point near k = (0.45, 0, 0.19) (2 valleys). Here k is in the reciprocal axes of the conventional cell. Valleys with a barrier of under 15 meV between them count as one.", "The undoped crystal's own electrons and holes change the coefficient by 10 μV/K or more up to 10¹⁸ per cm³ at 600 K and up to 10¹⁹ at 900 K, and the second set's often at heavier doping and lower temperature too. Those values hang on the gap, and on giving electrons and holes the same relaxation time.", "The undoped values hang on the gap, and the coefficient above all on the assumption that electrons and holes have the same relaxation time. At 600 K they hold only for a perfect crystal, since a real one's defects can outnumber so few carriers. At 300 K the gap is too wide for the sums to give them.", "The values without an axis are for grains of all orientations side by side. In so low a symmetry the axes are the conductivity's principal ones, which are found anew at each doping and temperature. It can conduct under 5% as well along the third as it does at best, so the coefficient there is of little use, and a few carriers of the other sign can set it.", "The remaining notes are on the crystal's structure and ground state.", "In r²SCAN+rVV10, a gap as narrow as this crystal's is often half the real one, or less."]}, "run_times": {"this_property": ["r²SCAN single point (14 atoms, 30 k-points): 15 s on 4 vCPUs (AMD EPYC).", "r²SCAN single point (14 atoms, 108 k-points): 13 s on 16 vCPUs (AMD EPYC).", "r²SCAN single point with band energies, 2 runs (14 atoms, 81 k-points): 9 s (bands at 31 k-points) and 19 s (bands at 115 k-points) on 16 vCPUs (AMD EPYC).", "r²SCAN+SOC single point with band energies, 6 runs (14 atoms, 54 k-points): from 35 s (bands at 7 k-points) to 78 s (bands at 52 k-points) on 16 vCPUs (Intel Xeon), summing to 6.7 min.", "Gaussian-process model of a hybrid's correction to the bands, 3 runs: 1 to 2 s each on 4 vCPUs (AMD EPYC), summing to 5 s.", "HSE06+SOC single point with band energies, 5 runs (14 atoms, 16 k-points, bands at 6 k-points, light settings): 2.2 to 3.9 min each on 32 vCPUs (Intel Xeon), summing to 17 min.", "BoltzTraP2, band interpolation and Boltzmann transport (14 atoms, 10 bands, 200 irreducible k-points): 4 s on 4 vCPUs (AMD EPYC).", "BoltzTraP2, band interpolation and search for valleys (14 atoms, 10 bands, 200 irreducible k-points): 3 s on 4 vCPUs (AMD EPYC).", "Together these used 11 vCPU-hours."]}}